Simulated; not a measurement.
{"formula": "La6CuIn2", "space_group": "P-62m", "property": "plasma frequency and Fermi velocity", "method": {"name": "r²SCAN", "program": "The DFT code and BoltzTraP2 26.3.1", "known_error": "In our tests on 28 metals, its plasma frequencies missed the measured ones by 13% in the median and were mostly too high, most of all in the magnets Fe and FeSn, at 1.7 and 2.6 times the measured."}, "notes": ["BoltzTraP2 interpolated the bands from 1156 irreducible k-points. The sums over the Fermi surface are at 300 K, without spin–orbit coupling, averaged over magnetic domains. The plasma frequency is Drude's, unscreened. All electrons are taken to have one mean free path λ, which isn't calculated. Correlations that make electrons heavier are left out.", "These are the figures of the magnetic order that is given, and can change much with that order.", "The remaining notes are on the crystal's structure and ground state.", "r²SCAN can give a metal moments that are too large, or that the real one lacks, and can choose the wrong order."], "caution": "The crystal's structure or ground state is in some doubt; see the notes after the results.", "structure": {"cell": {"a": 9.199, "c": 3.935}, "sites": [["La", "3f", 0.4041, 0, 0], ["La", "3g", 0.7549, 0, 0.5], ["Cu", "1a", 0, 0, 0], ["In", "2d", "1/3", "2/3", 0.5]], "relaxed_in": "r²SCAN", "starting_structure": "a calculated one from the Alexandria database"}, "values": {"plasma_frequency_eV": 1.85, "rms_fermi_velocity_1e5_m_per_s": 2.19, "resistivity_times_mean_free_path_1e-16_ohm_m2": 36.5, "lowest_plasma_frequency_eV": 1.28, "highest_plasma_frequency_eV": 2.64, "resistivity_times_mean_free_path_along_best_axis_1e-16_ohm_m2": 20.0, "resistivity_times_mean_free_path_along_worst_axis_1e-16_ohm_m2": 61.9}, "ground_state": {"method": "r²SCAN", "program": "dft", "energy_above_hull_meV_per_atom": 38, "magnetic_order": "antiferromagnetic", "kind_of_order_is_decided_in_this_method": false}, "notes_on_the_results": {"notes": ["The plasma frequency is 1.28 eV in the ab plane and 2.64 along c, with a root mean square of 1.85. On their own k-mesh, these sums have 0.88 states per eV and atom at the Fermi level.", "The resistivity times λ is 61.9 × 10⁻¹⁶ Ω m² in the ab plane and 20.0 along c, with a harmonic mean of 36.5.", "The remaining notes are on the crystal's structure and ground state.", "The magnetic order is undecided, since the lowest states are too close to rank with confidence.", "In its magnetic order, a distortion shifts atoms by up to 0.04 Å, which is averaged out in the structure that is given."]}, "run_times": {"this_property": ["r²SCAN single point with band energies, 11 runs (18 atoms, 216 k-points, spin-polarised): from 2.7 min (bands at 40 k-points) to 7.2 min (bands at 320 k-points) on 16 vCPUs (AMD EPYC), summing to 62 min.", "BoltzTraP2, band interpolation and Boltzmann transport, 5 runs (18 atoms): from 4 s (30 bands, 40 irreducible k-points) to 12 s (32 bands, 1,156 irreducible k-points) on 4 vCPUs (AMD EPYC), summing to 29 s.", "Together these used 17 vCPU-hours."]}}